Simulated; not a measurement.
{"formula": "Cu6SnSi", "space_group": "Pmm2", "property": "electric field gradients and quadrupole couplings", "method": {"name": "r²SCAN", "program": "dft", "known_error": "In our tests on 74 crystals, 83 quadrupole couplings of various elements lay typically 10% from the measured ones, and within 25% four times in five, though small ones can be far off."}, "notes": ["The gradients are for atoms at rest. Vzz is the tensor's principal value of largest size. A coupling is the size of eQVzz/h, for the isotope's tabulated quadrupole moment Q (Stone, IAEA, INDC(NDS)-0833, 2021). A site's number counts its element's sites in the structure's order.", "Spin–orbit coupling is left out, which can move the gradients at and beside Sn. In our tests it moved some heavy elements' by next to nothing, and Bi's in Bi₂Se₃ by over half.", "The remaining notes are on the crystal's structure and ground state.", "r²SCAN puts grey tin, the reference for Sn, about 0.1 eV per atom too far below white tin, the metal (against the real difference in Mehl et al., arXiv:2010.07168). So a metal's formation energy can be about 0.1 eV too high for each Sn atom, as our fit to measured intermetallics also finds, with a wide scatter. That changes its energy above the hull only where elemental Sn is a competing phase."], "caution": "Some of these results are doubtful; see the notes after them.", "values": {"sites": {"Cu1": {"Vzz_1e21_V_per_m2": -1.78, "asymmetry": 0.73, "Vzz_axis": "along c", "isotope": "63Cu", "quadrupole_coupling_size_MHz": 9.45, "highest_NQR_line_MHz": 5.13}, "Cu2": {"Vzz_1e21_V_per_m2": -0.51, "asymmetry": 0.34, "Vzz_axis": "along b (towards a neighbouring Si)", "isotope": "63Cu", "quadrupole_coupling_size_MHz": 2.71, "highest_NQR_line_MHz": 1.38}, "Cu3": {"Vzz_1e21_V_per_m2": 0.31, "asymmetry": 0.21, "Vzz_axis": "towards a neighbouring Cu", "isotope": "63Cu", "quadrupole_coupling_size_MHz": 1.63, "highest_NQR_line_MHz": 0.822}, "Cu4": {"Vzz_1e21_V_per_m2": 1.95, "asymmetry": 0.3, "Vzz_axis": "at 45° to its shortest bond (to Cu)", "isotope": "63Cu", "quadrupole_coupling_size_MHz": 10.4, "highest_NQR_line_MHz": 5.25}, "Sn": {"Vzz_1e21_V_per_m2": 2.4, "asymmetry": 0.02}, "Si": {"Vzz_1e21_V_per_m2": 1.41, "asymmetry": 0.84}}}, "structure": {"cell": {"a": 4.145, "b": 5.482, "c": 4.533}, "sites": [["Cu", "1a", 0, 0, 0], ["Cu", "1d", 0.5, 0.5, 0.3516], ["Cu", "2g", 0, 0.2286, 0.4821], ["Cu", "2h", 0.5, 0.2266, 0.8121], ["Sn", "1b", 0, 0.5, 0.9705], ["Si", "1c", 0.5, 0, 0.3209]], "relaxed_in": "r²SCAN", "starting_structure": "a calculated one from the Alexandria database"}, "ground_state": {"method": "r²SCAN", "program": "dft", "energy_above_hull_meV_per_atom": 59, "magnetic_order": "none"}, "notes_on_the_results": {"notes": ["At Cu2, a coarser mesh of k-points changes the gradient by 5%.", "At Cu3, a coarser mesh of k-points changes the gradient by 17%.", "By Löwdin's projections, Cu1's d orbitals hold 9.76 electrons, and dxy + dx²−y² − (dxz + dyz)/2 − dz² is −0.02, with z along the axis of Vzz; Cu2's d orbitals hold 9.77 electrons, and dxy + dx²−y² − (dxz + dyz)/2 − dz² is +0.01, with z along the axis of Vzz; Cu4's d orbitals hold 9.76 electrons, and dxy + dx²−y² − (dxz + dyz)/2 − dz² is +0.01, with z along the axis of Vzz. These counts move charge from anions to cations, so they compare only between sites with like neighbours, and to about 0.03 electron. A positive imbalance makes Vzz more positive, but uneven p orbitals, which aren't counted, often outweigh it.", "At Sn and Si, a coarser mesh of k-points may change the gradient by up to a quarter, or by 0.04 × 10²¹ V/m² where it is small.", "Where the asymmetry is near 1, Vzz's sign and axis say little."]}, "run_times": {"this_property": ["r²SCAN single point with electric field gradients, 2 runs (8 atoms): 26 s (1,760 k-points) and 52 s (3,900 k-points) on 16 vCPUs (AMD EPYC).", "r²SCAN single point (8 atoms, 864 k-points): 70 s on 4 vCPUs (AMD EPYC).", "Together these used 25 vCPU-minutes."]}}